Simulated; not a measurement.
{"formula": "ScAg3Zn8", "space_group": "P3m1", "property": "orbital make-up of the electronic states", "method": {"name": "r²SCAN, with Löwdin's projections of the states", "program": "our DFT code", "known_error": "In our tests on 61 crystals, our DFT code and VASP agreed within 0.05 eV on a centre and 1 point on a share nine times in ten, but another choice of orbitals often changes a share by 10 to 60% of itself, and typically moves a centre by 0.1 eV, or by 0.3 for an early metal's d and 0.7 for a metal's p."}, "notes": ["Our DFT code projects the states on free atoms' orbitals, made orthogonal by Löwdin's method, and our own script averages over energy, so counts and shares are approximate.", "A shell's centre is the mean energy of the middle 80% of its filled states, over all its element's atoms, and its marks are the means around their 10% and 90% points. Its count includes its share of the bonds, so a formally empty shell has one too.", "In our tests against measurement (in arXiv:1505.05245 and arXiv:2007.11150), r²SCAN put the d states of Zn and Cd 1.6 to 3.2 eV too high.", "Energies are from the Fermi level, and states are counted down to −12 eV, or −17 for Sc 3d and Zn 3d. A shell may have gaps between its marks, so its centre is a mean and needn't be a level. Weight in a distant band can pull a mark far out, and the centre too.", "Densities of states are of both spins, and are converged to about 5%, except beside narrow peaks and in dips. Those at the Fermi level are averaged over about 0.1 eV, so beside a steep edge they take in its tail.", "The d shell of Sc is wide enough to take in part of the neighbours' states, so its weight in the filled states and at the Fermi level can be too high."], "caution": "Some of these results are doubtful; see the notes after them.", "values": {"filled_shells": {"Sc 3d": {"electrons_per_atom": 2.3, "centre_eV": -2.08, "lower_mark_eV": -6.4, "upper_mark_eV": -0.2}, "Ag 4d": {"electrons_per_atom": 9.9, "centre_eV": -5.2, "lower_mark_eV": -6.2, "upper_mark_eV": -4.3}, "Zn 3d": {"electrons_per_atom": 10.0, "centre_eV": -8.01, "lower_mark_eV": -8.6, "upper_mark_eV": -7.4}}, "states_at_the_fermi_level_per_eV_per_atom": 0.35, "mean_states_per_eV_per_atom_in_ranges_from_the_fermi_level": {"−1.5 to 0 eV": 0.29, "−0.3 to 0 eV": 0.3, "0 to 0.3 eV": 0.43, "0 to 1.5 eV": 0.42}, "shares_at_the_fermi_level_percent": {"Sc 3d": 29, "Ag 4d": 4, "Zn 3d": 2, "the rest": 65}, "states_at_the_fermi_level_per_eV_per_atom_of_its_element": {"Sc 3d": 1.25, "Ag 4d": 0.061, "Zn 3d": 0.009}}, "structure": {"cell": {"a": 5.033, "c": 8.436}, "sites": [["Sc", "1a", 0, 0, 0], ["Ag", "1a", 0, 0, 0.3661], ["Ag", "1b", "1/3", "2/3", 0.4996], ["Ag", "1b", "1/3", "2/3", 0.8793], ["Zn", "1c", "2/3", "1/3", 0.4436], ["Zn", "1c", "2/3", "1/3", 0.9401], ["Zn", "3d", 0.4978, 0.5022, 0.1949], ["Zn", "3d", 0.8367, 0.1633, 0.6886]], "relaxed_in": "r²SCAN", "starting_structure": "a calculated one, made by putting other elements into a structure from the Materials Project or the Crystallography Open Database and relaxing it with the learned potential PET-OMat"}, "ground_state": {"method": "r²SCAN", "program": "our DFT code", "energy_above_hull_meV_per_atom": 32, "magnetic_order": "none"}, "notes_on_the_results": {"notes": ["Within 1.5 eV of the Fermi level the density of states, per eV and atom and averaged over about 0.1 eV, is highest (0.56) at +1.15 eV. Within 1.5 eV of the Fermi level it is lowest (0.17) at −0.60 eV.", "The rest of the states lies in shells that aren't named, such as most elements' outer s, or in no orbital, as between the atoms. At the Fermi level it is so large that the named shells are a poor description. Most metals' empty p shells aren't projected on, so their neighbours' counts and shares take in part of that weight."]}, "run_times": {"this_property": ["Our DFT code, r²SCAN single point with density of states (12 atoms, 320 k-points, 1,800-point k-mesh for the density of states): 37 s on 16 vCPUs (AMD EPYC)."]}}